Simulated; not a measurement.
{"formula": "Ba3Sr4Ag", "space_group": "P4/mmm", "property": "electric field gradients and quadrupole couplings", "method": {"name": "r²SCAN", "program": "dft", "known_error": "These runs use the DFT code's usual PAW data, as the ground state did."}, "notes": ["The gradients are for atoms at rest. Vzz is the tensor's principal value of largest size. A coupling is the size of eQVzz/h, for the isotope's tabulated quadrupole moment Q (Stone, IAEA, INDC(NDS)-0833, 2021). A site's number counts its element's sites in the structure's order.", "The gradients are those of the magnetic state, whose order, uneven filling of the orbitals or slight distortion can give a site a gradient or an asymmetry that the structure's symmetry forbids. Where it makes a site's atoms differ, the largest is given. An NQR line leaves out the hyperfine field of that order, which would split it."], "caution": "Some of these results are doubtful; see the notes after them.", "structure": {"cell": {"a": 4.082, "c": 25.141}, "sites": [["Ba", "1a", 0, 0, 0], ["Ba", "2g", 0, 0, 0.2815], ["Sr", "2h", 0.5, 0.5, 0.1411], ["Sr", "2h", 0.5, 0.5, 0.4252], ["Ag", "1b", 0, 0, 0.5]], "relaxed_in": "r²SCAN", "starting_structure": "a calculated one from the Alexandria database"}, "values": {"sites": {"Ba1": {"Vzz_1e21_V_per_m2": -7.74, "asymmetry": 0.09, "Vzz_axis": "along c", "isotope": "137Ba", "quadrupole_coupling_size_MHz": 44.1, "highest_NQR_line_MHz": 22.1}, "Ba2": {"Vzz_1e21_V_per_m2": -8.71, "asymmetry": 0.08, "Vzz_axis": "along c", "isotope": "137Ba", "quadrupole_coupling_size_MHz": 49.7, "highest_NQR_line_MHz": 24.9}, "Sr1": {"Vzz_1e21_V_per_m2": -2.94, "asymmetry": 0.12, "isotope": "87Sr", "quadrupole_coupling_size_MHz": 21.7, "highest_NQR_line_MHz": 3.6}, "Sr2": {"Vzz_1e21_V_per_m2": -1.05, "asymmetry": 0.1, "isotope": "87Sr", "quadrupole_coupling_size_MHz": 7.71, "highest_NQR_line_MHz": 1.28}, "Ag": {"Vzz_1e21_V_per_m2": 2.09, "asymmetry": 0.05}}}, "ground_state": {"method": "r²SCAN", "program": "dft", "energy_above_hull_meV_per_atom": null, "magnetic_order": "antiferromagnetic"}, "notes_on_the_results": {"notes": ["At Sr1, Sr2 and Ag, a coarser mesh of k-points may change the gradient by up to a quarter, or by 0.04 × 10²¹ V/m² where it is small.", "The remaining notes are on the crystal's structure and ground state.", "Only some starts reach its moments, and DFT often gives such a metal moments that the real one lacks, so this one's may not be real.", "We don't give the energy above the hull, which is in doubt."]}, "run_times": {"this_property": ["r²SCAN single point with electric field gradients (32 atoms, 91 k-points, spin-polarised): 7.0 min on 16 vCPUs (Intel Xeon).", "r²SCAN single point with electric field gradients on a coarser k-mesh as a check (32 atoms, 50 k-points, spin-polarised): 4.5 min on 16 vCPUs (Intel Xeon).", "Together these used 3.1 vCPU-hours."]}}